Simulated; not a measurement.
{"formula": "ReOCl4", "space_group": "P2_1/c", "property": "orbital make-up of the electronic states", "method": {"name": "r²SCAN+rVV10, with Löwdin's projections of the states", "program": "our DFT code", "known_error": "In our tests on 61 crystals, our DFT code and VASP agreed within 0.05 eV on a centre and 1 point on a share nine times in ten, but another choice of orbitals often changes a share by 10 to 60% of itself, and typically moves a centre by 0.1 eV, or by 0.3 for an early metal's d and 0.7 for a metal's p."}, "notes": ["Our DFT code projects the states on free atoms' orbitals, made orthogonal by Löwdin's method, and our own script averages over energy, so counts and shares are approximate.", "A shell's centre is the mean energy of the middle 80% of its filled states, over all its element's atoms, and its marks are the means around their 10% and 90% points. Its count includes its share of the bonds, so a formally empty shell has one too.", "What a shell has below the lowest energy that is counted, as in the 2s bands of N, O and F, is left out, so its count can be short.", "Energies are from the valence-band top, and states are counted down to −12 eV. A shell may have gaps between its marks, so its centre is a mean and needn't be a level. Weight in a distant band can pull a mark far out, and the centre too.", "The shares of the highest filled and the lowest empty state are means over any states that are degenerate with them. Those within 0.3 eV can differ, since a flatter band nearby can outweigh that state.", "The rest of the states lies in shells that aren't named, such as most elements' outer s, or in no orbital, as between the atoms. Most metals' empty p shells aren't projected on, so their neighbours' counts and shares take in part of that weight.", "These states are calculated without spin–orbit coupling, which would split Re 5d.", "The remaining notes are on the crystal's structure and ground state.", "r²SCAN+rVV10 can choose the wrong magnetic order, or give one to a crystal that really has none."], "caution": "The crystal's structure or ground state is in some doubt; see the notes after the results.", "structure": {"cell": {"a": 12.229, "b": 5.616, "c": 18.131, "beta": 114.05}, "sites": [["Re", "4e", 0.0933, 0.0978, 0.4184], ["Re", "4e", 0.4068, -0.0073, 0.8319], ["O", "4e", 0.1809, 0.2163, 0.8966], ["O", "4e", 0.3219, 0.691, 0.3571], ["Cl", "4e", 0.0368, 0.6795, 0.8187], ["Cl", "4e", 0.0926, 0.7442, 0.6459], ["Cl", "4e", 0.0916, 0.2513, 0.5351], ["Cl", "4e", 0.2195, 0.684, 0.9979], ["Cl", "4e", 0.2792, 0.2272, 0.2522], ["Cl", "4e", 0.4027, 0.6657, 0.2145], ["Cl", "4e", 0.4058, 0.1591, 0.106], ["Cl", "4e", 0.4659, 0.2244, 0.4302]], "relaxed_in": "r²SCAN+rVV10", "starting_structure": "a measured one from the Crystallography Open Database"}, "values": {"filled_shells": {"Re 5d": {"electrons_per_atom": 4.5, "centre_eV": -5.03, "lower_mark_eV": -6.0, "upper_mark_eV": -1.2}, "O 2p": {"electrons_per_atom": 4.3, "centre_eV": -5.11, "lower_mark_eV": -6.1, "upper_mark_eV": -2.5}, "Cl 3p": {"electrons_per_atom": 5.3, "centre_eV": -2.63, "lower_mark_eV": -5.1, "upper_mark_eV": -1.1}}, "shares_within_0.3_eV_of_the_valence_band_top_percent": {"Cl 3p": 51, "Re 5d": 47, "the rest": 1}, "shares_within_0.3_eV_of_the_conduction_band_bottom_percent": {"Re 5d": 63, "Cl 3p": 34, "O 2p": 1, "the rest": 2}, "shares_of_the_highest_filled_state_percent": {"Cl 3p": 52, "Re 5d": 46, "the rest": 1}, "shares_of_the_lowest_empty_state_percent": {"Re 5d": 64, "Cl 3p": 33, "O 2p": 1, "the rest": 2}}, "ground_state": {"method": "r²SCAN+rVV10", "program": "our DFT code", "energy_above_hull_meV_per_atom": 0, "magnetic_order": "antiferromagnetic"}, "notes_on_the_results": {"notes": ["The remaining notes are on the crystal's structure and ground state.", "Its volume ends 6% smaller than in the measured structure from which it began. The calculation leaves out thermal and zero-point expansion.", "Where a spin is spread over several atoms, as here, the gap in r²SCAN+rVV10 was typically about half of HSE06's in our tests."]}, "run_times": {"this_property": ["Our DFT code, r²SCAN+rVV10 single point with density of states (48 atoms, 45 k-points, 200-point k-mesh for the density of states, spin-polarised): 32 min on 16 vCPUs (Intel Xeon)."]}}